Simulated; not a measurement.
{"formula": "Tl(NH3)2Cl", "space_group": "C2/c", "property": "phonon spectrum", "method": {"name": "harmonic phonons by finite displacements in r²SCAN+rVV10", "program": "The DFT code for the forces and phonopy 4.13 for the dynamical matrices, with our own scripts for the force constants, their interpolation and the sums", "known_error": "In our tests of r²SCAN on insulators without moments, the highest optical frequency at Γ, without any longitudinal shift, was typically 1.3% from the measured one (91 crystals) and the entropy at 298 K 1.2% (62), with nine in ten within about 6 and 4%, but one soft polar mode was 30% too low. Those tests had phonopy's usual interpolation, and not this one, which hasn't been tested against measurement. It's least sure for the softest sound waves, which it can make too stiff or too soft, and so for the displacements, above all in layers, chains or molecules."}, "notes": ["The force constants are from frozen waves at 6 distinct wavevectors, on a superlattice that is at least 11 Å across. One further wave was calculated apart, and the interpolation doesn't use it.", "The LO–TO splitting is from Born charges and ε∞ found by perturbation theory with r²SCAN.", "The optical frequencies at Γ are without the shift of the longitudinal modes.", "The sums over the modes are given whether or not the crystal survives to each temperature, and leave out anharmonicity and thermal expansion.", "An instability between the calculated wavevectors could be missed, as could a weak one to a uniform strain.", "The Debye temperature is that of a Debye spectrum with the same mean frequency, and can lie far from the usual one, which rests on the sound waves.", "Wavevectors q are in the reciprocal axes of the conventional cell.", "The vibrations are calculated without spin–orbit coupling, which can shift them with such heavy atoms.", "The remaining notes are on the crystal's structure and ground state.", "Without spin–orbit coupling, the gap in r²SCAN+rVV10 of a halide of Tl or Pb is typically about 10% too narrow.", "With spin–orbit coupling a gap in r²SCAN+rVV10 is usually too narrow, so it needn't be nearer the real one than the gap without."], "caution": "Some of these results are doubtful; see the notes after them.", "values": {"has_imaginary_modes": false, "highest_frequency_cm-1": 3563, "optical_frequencies_at_gamma_cm-1": [21, 34, 36, 38, 42, 66, 76, 82, 90, 105, 119, 122, 148, 156, 170, 175, 181, 186, 190, 218, 221, 241, 242, 258, 293, 390, 425, 446, 473, 493, 520, 580, 599, 1075, 1079, 1084, 1102, 1595, 1602, 1608, 1624, 1630, 1641, 1662, 1688, 3377, 3380, 3386, 3388, 3503, 3504, 3505, 3507, 3558, 3559, 3560, 3562], "highest_longitudinal_frequency_at_gamma_cm-1": 3563, "frequencies_at_zone_boundary_cm-1": {"q = (1/2, 1/2, 0)": [17, 20, 26, 27, 36, 40, 47, 66, 72, 76, 94, 110, 112, 132, 136, 139, 161, 163, 172, 178, 192, 193, 222, 222, 236, 241, 282, 283, 406, 413, 457, 462, 512, 524, 580, 583, 1074, 1079, 1096, 1096, 1600, 1600, 1610, 1618, 1631, 1636, 1673, 1680, 3378, 3380, 3384, 3388, 3504, 3504, 3511, 3513, 3559, 3559, 3560, 3561], "q = (1, 0, 0)": [18, 18, 28, 30, 44, 47, 54, 77, 77, 94, 103, 111, 111, 119, 134, 137, 146, 157, 173, 183, 183, 207, 222, 226, 233, 254, 264, 294, 413, 414, 445, 464, 512, 528, 575, 584, 1060, 1076, 1092, 1112, 1600, 1600, 1603, 1603, 1640, 1644, 1668, 1680, 3377, 3378, 3381, 3382, 3504, 3507, 3515, 3518, 3559, 3560, 3560, 3560], "q = (1/2, 1/2, 1/2)": [22, 26, 29, 35, 41, 44, 57, 68, 82, 98, 99, 103, 115, 117, 142, 151, 152, 161, 187, 189, 210, 212, 215, 222, 230, 241, 260, 264, 414, 427, 439, 468, 519, 538, 577, 583, 1076, 1078, 1083, 1092, 1596, 1607, 1608, 1612, 1647, 1652, 1661, 1665, 3379, 3379, 3384, 3385, 3504, 3505, 3509, 3511, 3559, 3560, 3560, 3560], "q = (0, 0, 1/2)": [25, 25, 26, 26, 34, 34, 43, 43, 84, 84, 91, 91, 111, 111, 144, 144, 174, 174, 186, 186, 212, 212, 217, 217, 234, 234, 256, 256, 421, 421, 459, 459, 511, 511, 593, 593, 1077, 1077, 1090, 1090, 1599, 1599, 1618, 1618, 1647, 1647, 1664, 1664, 3379, 3379, 3387, 3387, 3504, 3504, 3505, 3505, 3560, 3560, 3561, 3561], "q = (1, 0, 1/2)": [31, 31, 36, 36, 41, 41, 84, 84, 97, 97, 103, 103, 110, 110, 143, 143, 154, 154, 183, 183, 215, 215, 217, 217, 241, 241, 267, 267, 419, 419, 456, 456, 526, 526, 582, 582, 1069, 1069, 1092, 1092, 1595, 1595, 1611, 1611, 1647, 1647, 1666, 1666, 3378, 3378, 3381, 3381, 3505, 3505, 3514, 3514, 3559, 3559, 3560, 3560]}, "dispersion_cm-1": {"(ζ, 0, 0)": {"ζ = 0": [0, 0, 0, 21, 34, 36, 38, 45, 66, 76, 82, 90, 105, 119, 122, 148, 156, 170, 181, 186, 190, 191, 221, 231, 241, 242, 260, 293, 391, 425, 446, 473, 504, 520, 580, 599, 1079, 1084, 1087, 1102, 1595, 1602, 1608, 1630, 1634, 1641, 1662, 1688, 3377, 3380, 3386, 3388, 3504, 3505, 3507, 3511, 3559, 3559, 3560, 3562], "ζ = 1/2*": [15, 17, 23, 30, 32, 43, 44, 79, 82, 82, 84, 98, 101, 126, 128, 142, 159, 163, 163, 187, 193, 194, 223, 226, 238, 248, 263, 293, 403, 419, 446, 468, 518, 521, 577, 585, 1068, 1085, 1095, 1099, 1598, 1603, 1604, 1616, 1638, 1641, 1664, 1684, 3377, 3379, 3384, 3386, 3504, 3506, 3512, 3512, 3559, 3559, 3560, 3561], "ζ = 1": [18, 18, 28, 30, 44, 47, 54, 77, 77, 94, 103, 111, 111, 119, 134, 137, 146, 157, 173, 183, 183, 207, 222, 226, 233, 254, 264, 294, 413, 414, 445, 464, 512, 528, 575, 584, 1060, 1076, 1092, 1112, 1600, 1600, 1603, 1603, 1640, 1644, 1668, 1680, 3377, 3378, 3381, 3382, 3504, 3507, 3515, 3518, 3559, 3560, 3560, 3560]}, "(0, ζ, 0)": {"ζ = 0": [0, 0, 0, 21, 34, 36, 38, 42, 66, 76, 82, 97, 105, 119, 130, 148, 157, 170, 175, 181, 190, 197, 218, 235, 241, 242, 258, 293, 390, 428, 446, 473, 493, 520, 589, 599, 1075, 1084, 1092, 1102, 1595, 1602, 1608, 1624, 1631, 1641, 1662, 1688, 3377, 3380, 3386, 3393, 3503, 3504, 3505, 3514, 3558, 3559, 3560, 3563], "ζ = 1/2*": [13, 17, 21, 34, 38, 39, 50, 71, 76, 81, 88, 99, 112, 119, 134, 143, 158, 170, 177, 177, 185, 194, 221, 226, 235, 246, 282, 283, 400, 418, 457, 462, 502, 524, 582, 592, 1067, 1081, 1090, 1107, 1595, 1604, 1606, 1620, 1628, 1639, 1673, 1680, 3378, 3379, 3384, 3388, 3503, 3506, 3509, 3516, 3558, 3559, 3560, 3562], "ζ = 1": [18, 18, 28, 30, 44, 47, 54, 77, 77, 94, 103, 111, 111, 119, 134, 137, 146, 157, 173, 183, 183, 207, 222, 226, 233, 254, 264, 294, 413, 414, 445, 464, 512, 528, 575, 584, 1060, 1076, 1092, 1112, 1600, 1600, 1603, 1603, 1640, 1644, 1668, 1680, 3377, 3378, 3381, 3382, 3504, 3507, 3515, 3518, 3559, 3560, 3560, 3560]}, "(0, 0, ζ)": {"ζ = 0": [0, 0, 0, 21, 34, 38, 38, 49, 66, 76, 82, 90, 105, 122, 148, 156, 160, 170, 181, 185, 186, 190, 221, 221, 241, 242, 258, 293, 406, 425, 446, 473, 496, 520, 580, 599, 1076, 1079, 1084, 1102, 1595, 1604, 1608, 1624, 1630, 1641, 1662, 1688, 3377, 3380, 3386, 3388, 3503, 3504, 3505, 3507, 3559, 3559, 3560, 3562], "ζ = 1/4*": [14, 17, 26, 26, 33, 34, 38, 60, 67, 79, 87, 100, 101, 115, 140, 156, 164, 181, 182, 186, 190, 196, 220, 224, 235, 243, 250, 280, 413, 424, 449, 469, 502, 518, 585, 598, 1076, 1079, 1084, 1098, 1596, 1603, 1611, 1626, 1630, 1649, 1659, 1680, 3378, 3380, 3386, 3388, 3504, 3504, 3505, 3506, 3559, 3560, 3560, 3562], "ζ = 1/2": [25, 25, 26, 26, 34, 34, 43, 43, 84, 84, 91, 91, 111, 111, 144, 144, 174, 174, 186, 186, 212, 212, 217, 217, 234, 234, 256, 256, 421, 421, 459, 459, 511, 511, 593, 593, 1077, 1077, 1090, 1090, 1599, 1599, 1618, 1618, 1647, 1647, 1664, 1664, 3379, 3379, 3387, 3387, 3504, 3504, 3505, 3505, 3560, 3560, 3561, 3561]}}, "density_of_states": {"bin_width_cm-1": 200, "percent_of_modes": [35, 12, 13, 0, 0, 7, 0, 2, 11, 0, 0, 0, 0, 0, 0, 0, 7, 13]}, "mean_frequency_cm-1": 1114, "mean_frequency_by_element_cm-1": {"Tl": 43, "N": 491, "H": 1668, "Cl": 112}, "debye_temperature_of_the_mean_frequency_K": 2138, "widest_gap_cm-1": 1689, "branch_groups": [{"branches": 28, "range_cm-1": [0, 294], "kinetic_energy_percent": {"N": 34, "H": 24, "Tl": 21, "Cl": 21}}, {"branches": 2, "range_cm-1": [390, 428], "kinetic_energy_percent": {"H": 84, "N": 16}}, {"branches": 2, "range_cm-1": [438, 473], "kinetic_energy_percent": {"H": 87, "N": 13}}, {"branches": 2, "range_cm-1": [493, 539], "kinetic_energy_percent": {"H": 95}}, {"branches": 2, "range_cm-1": [575, 599], "kinetic_energy_percent": {"H": 94}}, {"branches": 4, "range_cm-1": [1060, 1112], "kinetic_energy_percent": {"H": 85, "N": 15}}, {"branches": 8, "range_cm-1": [1594, 1688], "kinetic_energy_percent": {"H": 95}}, {"branches": 4, "range_cm-1": [3377, 3393], "kinetic_energy_percent": {"H": 98}}, {"branches": 4, "range_cm-1": [3503, 3518], "kinetic_energy_percent": {"H": 92}}, {"branches": 4, "range_cm-1": [3558, 3563], "kinetic_energy_percent": {"H": 92}}], "zero_point_energy_meV_per_atom": 207.2, "vibrational_free_energy_meV_per_atom": {"50 K": 206, "100 K": 203, "200 K": 190, "298 K": 170, "600 K": 86, "1000 K": -65}, "vibrational_entropy_J_per_K_mol_atoms": {"50 K": 4.3, "100 K": 9.0, "200 K": 16.1, "298 K": 21.2, "600 K": 31.7, "1000 K": 40.8}, "isochoric_heat_capacity_J_per_K_mol_atoms": {"50 K": 5.1, "100 K": 8.5, "200 K": 11.9, "298 K": 13.6, "600 K": 16.6, "1000 K": 19.1}, "isochoric_specific_heat_at_298_K_J_per_g_K": 0.495, "mean_on_site_force_constant_N_per_m": {"Tl": 52, "N": 789, "H": 268, "Cl": 32}, "rms_displacement_along_one_axis_at_298_K_Å": {"Tl": 0.221, "N": 0.214, "H": 0.317, "Cl": 0.193}, "rms_displacement_along_one_axis_at_0_K_Å": {"Tl": 0.053, "N": 0.089, "H": 0.178, "Cl": 0.072}, "rms_displacement_by_axis_at_298_K_Å": {"Tl": {"a": 0.227, "b": 0.19, "c": 0.245}, "N": {"a": 0.184, "b": 0.224, "c": 0.229}, "H": {"a": 0.307, "b": 0.292, "c": 0.349}, "Cl": {"a": 0.203, "b": 0.193, "c": 0.179}}}, "structure": {"cell": {"a": 9.561, "b": 8.851, "c": 5.827, "beta": 84}, "sites": [["Tl", "4e", 0, 0.1604, 0.25], ["N", "8f", 0.1823, 0.3765, 0.1951], ["H", "8f", 0.134, 0.5233, 0.7388], ["H", "8f", 0.212, 0.3799, 0.0229], ["H", "8f", 0.2295, 0.1364, 0.7231], ["Cl", "4e", 0, 0.7111, 0.25]], "relaxed_in": "r²SCAN+rVV10", "starting_structure": "a calculated one from the Alexandria database"}, "ground_state": {"method": "r²SCAN+rVV10", "program": "dft", "energy_above_hull_meV_per_atom": 9, "magnetic_order": "none"}, "notes_on_the_results": {"notes": ["For the interpolation, each force constant, apart from the dipoles' part, which is summed by Ewald's method, is shared among its pair's periodic images, with weights that fall as the seventh power of their distance, and the shares are then adjusted to meet Born and Huang's conditions of rotational invariance and zero stress. That leaves the modes at the superlattice's own wavevectors as they were calculated.", "Calculated apart, the lowest mode is 10 cm⁻¹ at q = (0, 1/3, 0), where the interpolation gives 10.", "The zone's boundary is listed only where a wave doubles the cell. The softest mode there has 96% of its kinetic energy on Tl, and moves the atoms mostly along c. Tl moves furthest.", "The displacements are rough, since they rest on long waves that slide layers, chains or molecules past one another.", "The dispersion's lines are in the reciprocal axes of the conventional cell, and run from Γ up to the wave that doubles the primitive cell. A point with * is interpolated, which is least sure for the lowest branches, and can make a real mode imaginary, or an imaginary one real. At ζ = 0 the longitudinal modes have their shift for that direction."]}, "run_times": {"this_property": ["r²SCAN+rVV10 single point, 2 runs (20 atoms): 19 s (4×4×4 k-mesh) and 21 s (60 k-points) on 4 vCPUs (Intel Xeon).", "r²SCAN+rVV10 single point, 154 runs: from 3 s (20 atoms, 4×4×4 k-mesh) to 59 s (120 atoms, 10 k-points) on 16 vCPUs, summing to 37 min.", "r²SCAN DFPT permittivity and Born charges with their ground state (20 atoms, 48 k-points, further k-points of its own for the field's response): 13 s on 16 vCPUs (Intel Xeon).", "phonopy, phonon spectrum and thermal properties from given force constants (20 atoms): 7 s on 4 vCPUs (AMD EPYC).", "phonopy, phonon spectrum and thermal properties from given force constants (20 atoms): 44 s on 1 vCPU (Intel Xeon).", "phonopy, phonon density of states from given force constants (20 atoms): 15 s on 1 vCPU (Intel Xeon).", "phonopy, phonon dispersion from given force constants (20 atoms): 1 s on 1 vCPU (Intel Xeon).", "Together these used 9.9 vCPU-hours."]}}